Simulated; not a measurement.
{"material": "amorphous SiO₂/largely crystalline HfO₂ with an oxide layer of 75% B and 25% Sm", "family": "dipole layers between amorphous silica and largely crystalline hafnia", "design": {"dopant": "Sm", "codopant": "B", "share": 75}, "added_cations_1e14_per_cm2": {"B": 5.44, "Sm": 1.81}, "method": "Learned potentials made this structure. NEP89 quenched the two films, and PET-MAD relaxed them, and then, with every mass set to 25 u, melted the middle of the stack at 5000 K, held it at 3200 K for 4.5 ps, cooled it to 1400 K in 9 ps and then to 100 K, and relaxed it. r²SCAN in our DFT code at 500 eV (PAW, Γ point, dipole correction) then relaxed it for up to 12 steps, towards 0.12 eV/Å. Atoms tagged 0 stayed where the potentials put them, and those tagged 2 moved as one body. The undoped stacks' and crystalline oxides' values were calculated beforehand in our DFT code, with the same PAW files. A threshold shift is the vacuum step of a blank, which is the same stack with a layer of HfO₂, less this stack's. The learned potential is poor for open 4f shells, so it melted Y in place of Sm, and only the DFT relaxation tells the two apart. There Sm is trivalent, with its 4f electrons held in the core, so their levels are left out of the gap.", "check_against_measurements": "This method missed its check: for six elements, differences between mean shifts were 0.32 V off, where 0.25 was allowed and predicting no change gives 0.44. That supports a large change's direction, and not its size. The other quantities are unchecked. No measured shift was compared for B. No measured shift was compared for Sm.", "limits": "There is no silicon channel, gate metal or fixed charge, and the layer was put at the interface by hand. The potentials have no explicit long-range electrostatics. PET-MAD's energies favour large dipoles more than r²SCAN's do, so it probably exaggerates differences between layers. The slab's free faces can set its gap. The melt's height is fixed by an assumed volume for each oxide, which the added thickness mostly repeats.", "note": "This is one small glass. Its step scatters from glass to glass by 0.6 to 1.2 V, depending on the layer, so only the mean of many is a prediction. A state's shares are as our DFT code divides it among the atoms, and another division would give other shares.", "caution": "Some of these results are doubtful; see the notes after them.", "zero_of_the_shifts": "The blank only adds HfO₂ to HfO₂, which should shift nothing, yet its vacuum step lies 0.26 ± 0.05 V from that of the stack with no layer, for an unknown cause. So the zero of these shifts is unsure by about that much, and those from the blank were mostly more negative than the measured ones. This layer's mean shift is negative from the blank and positive from the stack with no layer, so the calculation doesn't show which way it moves a threshold.", "threshold_shift_of_all_cells_V": {"mean": -0.208, "standard_error": 0.078, "cells": 127, "mean_from_the_stack_with_no_layer": 0.052}, "r2SCAN": {"vacuum_step_hafnia_less_silica_eV": -2.753, "slab_gap_eV": 3.127, "highest_filled_state_shares": {"O": 0.96, "Si": 0.03, "Hf": 0.01, "B": 0.0, "Sm": 0.01}, "lowest_empty_state_shares": {"O": 0.4, "Si": 0.0, "Hf": 0.59, "B": 0.01, "Sm": 0.0}, "threshold_shift_V": 1.16, "largest_force_left_eV_per_angstrom": 0.091, "dopants": {"B": {"effective_coordination_number": 2.96, "oxygen_bond_angstrom": 1.373, "share_of_its_oxygens_on_Si": 0.19, "share_of_its_oxygens_on_Hf": 0.62}, "Sm": {"effective_coordination_number": 4.79, "oxygen_bond_angstrom": 2.33, "share_of_its_oxygens_on_Si": 0.64, "share_of_its_oxygens_on_Hf": 0.18}}, "Si_O_Si_bridges": 46, "oxygens_on_one_Si": 6, "O_O_bonds": 0}, "structure_from_the_learned_potentials": {"cell_angstrom": [10.5, 10.5, 29.0], "elements": "O O O Si O O Si O O Si Si Si O O Si Si O Si O Si O Si Si Si O O Si O Si O O O Si Si O O Si O O Si O O Si O O O O O O O O O O Si O Si Si O O Si O O O O O O O O Si O O O O O O O Hf Hf Hf Hf Hf Hf O Hf O Hf O O O O Hf O Hf O O O Hf O O Hf O O O O O O Hf Hf O O O O Hf Hf O O O O O O O O O O Hf O O O O O Hf Hf Hf Hf O Hf O Hf O O O O O Hf O B B B O O B Sm O O O B O O O O O B O Sm", "tags": "10010000100000111011110111110010001010000100001011110011000110000111010121122221211111121222112222112211111121212121211121222121221122221212122111111111111111111111", "positions_angstrom": [[1.787, 2.425, 11.434], [1.394, 6.51, 7.531], [8.62, 4.161, 5.274], [0.864, 6.369, 10.906], [8.257, 10.079, 8.814], [5.277, 7.773, 5.746], [3.845, 8.242, 6.314], [9.301, 0.424, 6.712], [4.964, 8.318, 10.3], [4.896, 7.31, 9.024], [1.675, 0.043, 8.9], [8.517, 4.153, 8.402], [9.757, 8.275, 7.445], [2.667, 0.768, 7.862], [8.632, 10.005, 10.421], [7.997, 1.977, 12.243], [6.434, 2.371, 12.344], [6.628, 7.547, 6.6], [4.511, 5.861, 9.604], [2.964, 1.451, 10.98], [6.291, 2.896, 9.832], [7.885, 7.929, 12.675], [4.367, 3.67, 6.317], [4.903, 7.99, 11.917], [10.201, 9.628, 10.693], [9.672, 8.364, 13.009], [8.585, 4.952, 11.51], [1.225, 7.683, 11.881], [2.022, 5.938, 6.149], [6.277, 7.185, 8.166], [7.838, 8.918, 11.309], [3.202, 4.806, 6.182], [3.911, 0.792, 6.852], [8.727, 9.536, 7.363], [6.918, 4.785, 11.599], [3.847, 7.892, 7.918], [0.324, 9.128, 12.138], [3.892, 2.138, 5.894], [4.679, 3.568, 7.906], [0.535, 7.675, 8.252], [0.061, 2.708, 6.443], [10.359, 5.34, 11.674], [7.195, 4.681, 5.944], [7.486, 8.92, 6.532], [1.434, 8.998, 8.496], [0.747, 5.16, 5.432], [7.672, 8.502, 14.22], [3.81, 9.864, 6.071], [0.102, 6.978, 9.635], [8.956, 3.339, 12.163], [8.351, 1.001, 11.014], [3.932, 2.065, 9.864], [7.202, 4.192, 7.482], [10.064, 4.243, 6.094], [8.474, 6.311, 12.594], [3.757, 5.504, 11.0], [5.148, 2.332, 8.834], [7.341, 6.294, 5.883], [0.371, 0.977, 8.698], [5.947, 3.565, 11.312], [2.322, 0.082, 10.359], [2.702, 7.331, 5.559], [9.688, 4.899, 7.545], [8.979, 2.593, 8.518], [5.714, 4.137, 5.466], [2.18, 5.474, 10.648], [4.422, 4.108, 11.526], [8.603, 4.85, 9.853], [9.943, 1.676, 7.567], [3.917, 6.696, 12.078], [5.21, 1.019, 7.848], [2.816, 7.111, 19.37], [9.918, 0.849, 23.726], [10.223, 8.636, 16.123], [8.144, 5.264, 18.346], [1.169, 3.242, 21.71], [2.921, 4.66, 22.191], [1.169, 1.997, 23.298], [8.174, 7.242, 23.301], [8.266, 9.034, 15.946], [6.421, 4.661, 22.191], [2.722, 0.396, 18.24], [4.496, 1.375, 18.735], [6.411, 0.369, 18.501], [7.948, 9.567, 18.051], [2.828, 5.736, 17.119], [9.52, 5.718, 15.576], [8.18, 8.491, 21.719], [1.547, 1.652, 18.999], [1.17, 5.77, 21.911], [9.922, 9.906, 22.204], [1.172, 8.492, 21.718], [1.004, 3.517, 19.357], [9.929, 7.249, 19.159], [9.925, 8.538, 23.68], [2.92, 8.54, 23.674], [8.17, 1.995, 23.296], [2.918, 3.292, 23.666], [6.828, 4.64, 16.315], [8.254, 3.667, 19.552], [9.919, 3.291, 23.671], [4.669, 0.522, 21.907], [9.943, 9.572, 20.133], [6.974, 2.138, 19.048], [1.694, 7.278, 16.347], [6.37, 7.292, 19.367], [4.495, 8.152, 19.628], [6.229, 5.695, 17.85], [4.672, 5.774, 21.903], [3.901, 1.0, 12.215], [6.418, 3.291, 23.662], [2.92, 4.043, 20.08], [2.918, 9.908, 22.2], [8.339, 8.327, 19.606], [2.925, 6.097, 23.719], [8.945, 2.64, 15.324], [8.172, 0.518, 21.912], [9.59, 3.097, 18.157], [1.397, 4.77, 17.926], [6.292, 4.492, 19.986], [2.92, 0.852, 23.722], [9.976, 4.492, 20.215], [1.168, 0.52, 21.913], [4.667, 3.248, 21.708], [6.42, 9.909, 22.2], [6.32, 9.819, 20.108], [6.422, 6.098, 23.718], [4.565, 7.078, 17.339], [8.176, 3.242, 21.71], [8.173, 5.771, 21.907], [8.762, 4.26, 16.527], [4.681, 3.277, 19.546], [4.668, 1.998, 23.292], [4.673, 7.244, 23.298], [9.921, 6.096, 23.724], [9.922, 4.657, 22.196], [2.839, 1.073, 16.418], [1.172, 7.243, 23.302], [2.912, 4.564, 15.54], [6.423, 8.54, 23.671], [3.0, 9.658, 19.961], [4.671, 8.496, 21.715], [6.418, 0.851, 23.72], [1.047, 8.252, 19.626], [1.404, 9.182, 17.778], [0.93, 8.354, 16.691], [3.047, 1.265, 15.105], [2.165, 3.78, 14.722], [1.09, 4.208, 14.025], [4.301, 9.22, 12.788], [8.43, 1.464, 14.941], [10.461, 6.303, 13.835], [6.29, 7.502, 12.489], [6.621, 7.822, 16.62], [4.506, 4.594, 18.018], [5.409, 8.152, 17.095], [7.916, 0.501, 15.777], [2.436, 2.377, 14.48], [3.735, 0.294, 14.441], [0.908, 10.398, 12.92], [4.988, 9.33, 17.748], [3.964, 10.496, 13.11], [8.55, 1.174, 13.56], [0.537, 2.141, 13.022]]}, "structure_after_r2SCAN": {"cell_angstrom": [10.5, 10.5, 29.0], "elements": "O O O Si O O Si O O Si Si Si O O Si Si O Si O Si O Si Si Si O O Si O Si O O O Si Si O O Si O O Si O O Si O O O O O O O O O O Si O Si Si O O Si O O O O O O O O Si O O O O O O O Hf Hf Hf Hf Hf Hf O Hf O Hf O O O O Hf O Hf O O O Hf O O Hf O O O O O O Hf Hf O O O O Hf Hf O O O O O O O O O O Hf O O O O O Hf Hf Hf Hf O Hf O Hf O O O O O Hf O B B B O O B Sm O O O B O O O O O B O Sm", "tags": "10010000100000111011110111110010001010000100001011110011000110000111010121122221211111121222112222112211111121212121211121222121221122221212122111111111111111111111", "positions_angstrom": [[1.804, 2.436, 11.333], [1.394, 6.51, 7.531], [8.62, 4.161, 5.274], [0.762, 6.311, 10.917], [8.257, 10.079, 8.814], [5.277, 7.773, 5.746], [3.845, 8.242, 6.314], [9.301, 0.424, 6.712], [4.883, 8.33, 10.295], [4.896, 7.31, 9.024], [1.675, 0.043, 8.9], [8.517, 4.153, 8.402], [9.757, 8.275, 7.445], [2.667, 0.768, 7.862], [8.575, 9.976, 10.415], [7.827, 1.932, 12.225], [6.273, 2.337, 12.285], [6.628, 7.547, 6.6], [4.457, 5.87, 9.593], [2.975, 1.41, 10.99], [6.297, 2.931, 9.802], [7.775, 7.884, 12.615], [4.367, 3.67, 6.317], [4.796, 7.969, 11.898], [10.135, 9.587, 10.707], [9.503, 8.367, 13.008], [8.493, 4.916, 11.494], [1.085, 7.606, 11.926], [2.022, 5.938, 6.149], [6.277, 7.185, 8.166], [7.736, 8.895, 11.268], [3.202, 4.806, 6.182], [3.911, 0.792, 6.852], [8.727, 9.536, 7.363], [6.83, 4.771, 11.595], [3.847, 7.892, 7.918], [0.212, 9.047, 12.154], [3.892, 2.138, 5.894], [4.679, 3.568, 7.906], [0.535, 7.675, 8.252], [0.061, 2.708, 6.443], [10.264, 5.264, 11.678], [7.195, 4.681, 5.944], [7.486, 8.92, 6.532], [1.434, 8.998, 8.496], [0.747, 5.16, 5.432], [7.489, 8.349, 14.196], [3.81, 9.864, 6.071], [0.07, 6.966, 9.629], [8.798, 3.288, 12.159], [8.322, 0.974, 11.031], [4.023, 1.979, 9.934], [7.202, 4.192, 7.482], [10.064, 4.243, 6.094], [8.382, 6.284, 12.556], [3.668, 5.496, 10.962], [5.148, 2.332, 8.834], [7.341, 6.294, 5.883], [0.371, 0.977, 8.698], [5.856, 3.568, 11.268], [2.314, 0.057, 10.365], [2.702, 7.331, 5.559], [9.688, 4.899, 7.545], [8.979, 2.593, 8.518], [5.714, 4.137, 5.466], [2.089, 5.438, 10.639], [4.335, 4.105, 11.479], [8.541, 4.857, 9.846], [9.943, 1.676, 7.567], [3.803, 6.683, 12.052], [5.21, 1.019, 7.848], [2.182, 6.889, 19.349], [9.28, 0.604, 23.759], [9.656, 8.47, 16.181], [7.44, 5.06, 18.354], [0.531, 2.997, 21.743], [2.283, 4.414, 22.224], [0.531, 1.751, 23.331], [7.537, 6.996, 23.334], [7.716, 8.909, 15.958], [5.783, 4.415, 22.223], [2.126, 0.197, 18.246], [3.858, 1.211, 18.791], [5.759, 0.192, 18.546], [7.322, 9.427, 18.092], [2.232, 5.58, 17.226], [9.133, 5.519, 15.646], [7.542, 8.245, 21.751], [0.906, 1.438, 18.968], [0.532, 5.524, 21.944], [9.284, 9.66, 22.237], [0.534, 8.246, 21.75], [0.363, 3.302, 19.358], [9.276, 7.084, 19.134], [9.287, 8.292, 23.713], [2.282, 8.294, 23.707], [7.532, 1.749, 23.329], [2.28, 3.047, 23.699], [6.292, 4.663, 16.159], [7.612, 3.484, 19.572], [9.281, 3.045, 23.704], [4.032, 0.276, 21.94], [9.318, 9.368, 20.166], [6.334, 1.974, 19.026], [1.115, 7.092, 16.316], [5.754, 7.135, 19.332], [3.861, 7.944, 19.638], [5.626, 5.609, 17.674], [4.034, 5.528, 21.936], [3.762, 0.96, 12.326], [5.78, 3.046, 23.695], [2.297, 3.852, 20.098], [2.28, 9.662, 22.233], [7.688, 8.162, 19.618], [2.287, 5.852, 23.752], [8.252, 2.555, 15.378], [7.534, 0.272, 21.944], [8.977, 2.935, 18.186], [0.789, 4.569, 17.952], [5.682, 4.247, 20.121], [2.282, 0.606, 23.755], [9.344, 4.283, 20.246], [0.53, 0.274, 21.946], [4.029, 3.002, 21.74], [5.782, 9.663, 22.232], [5.694, 9.626, 20.145], [5.784, 5.852, 23.751], [3.926, 6.979, 17.33], [7.538, 2.997, 21.742], [7.535, 5.525, 21.94], [8.2, 4.147, 16.538], [4.078, 3.121, 19.574], [4.031, 1.752, 23.325], [4.035, 6.998, 23.33], [9.283, 5.85, 23.756], [9.284, 4.412, 22.228], [2.279, 0.792, 16.405], [0.534, 6.997, 23.335], [2.475, 4.416, 15.67], [5.785, 8.294, 23.704], [2.373, 9.435, 19.993], [4.033, 8.25, 21.748], [5.78, 0.605, 23.753], [0.396, 8.056, 19.646], [0.838, 8.956, 17.816], [0.358, 8.163, 16.716], [2.668, 1.065, 15.135], [1.821, 3.604, 14.793], [0.783, 4.035, 14.049], [4.2, 9.169, 12.82], [7.952, 1.342, 14.906], [10.264, 6.246, 13.975], [6.189, 7.447, 12.414], [5.952, 7.778, 16.545], [3.968, 4.481, 18.06], [4.751, 8.065, 17.082], [7.428, 0.34, 15.692], [2.18, 2.238, 14.536], [3.46, 0.145, 14.51], [0.842, 10.296, 12.93], [4.328, 9.208, 17.785], [3.789, 10.413, 13.173], [8.263, 1.087, 13.562], [0.38, 2.052, 12.805]]}, "notes_on_the_results": {"known_limit": "Where our DFT code holds a lanthanide's 4f shell in the core, it uses pslibrary's PAW files with an added f projector. That projector was set by agreement with VASP, so a repeat in VASP isn't wholly independent. "}, "run_times": ["melt and quench of 2 cells with the learned potential PET-MAD, 64 runs (164 atoms): 2,184 to 7,458 s each on 4 vCPUs (AMD EPYC, Intel Xeon).", "r²SCAN relaxation in our DFT code, 128 runs (164 atoms): 127 to 865 s each on 16 vCPUs (AMD EPYC, Intel Xeon).", "HSE06 single point in our DFT code, 4 runs (164 atoms): 640 to 742 s each on 16 vCPUs (AMD EPYC, Intel Xeon)."]}